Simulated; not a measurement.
{"step": "Hf(N(CH3)2)3(NH3)* → Hf(N(CH3)2)3(NH2)* + H*", "face": "HfN(100)", "about": "Part of a network of reactions for the thermal atomic layer deposition of HfN on itself. The slab was cut from the crystal at rev-vdW-DF2's lattice (a = 4.529 Å), and is 6.9 Å thick, with its lowest 50% of atoms held and Hf and N outermost. In rev-vdW-DF2 it had the lowest surface energy of 6 endings with the film's own formula, of 6 low-index faces that aren't polar, each in its smallest cell. In rev-vdW-DF2's tests of this slab with Cl, CO and an adatom, a finer k-mesh than the energies' moved an energy of adsorption by up to 0.02 eV (1.1%), a wider cell (where the site was the same) by 0.01 eV (0.6%), and more held layers by 0.07 eV (3.0%), where the percentages are of those energies' mean size. Its low work function can bring the program's warning of density in the vacuum, but 7.5 Å more vacuum moved the energies of NH₃, NH₂ and Br by at most 0.001 eV (0.1% of their binding). Vibrations are taken on a rigid slab, so by the reduced mass the stretch of a bond to one of its N, other than H's, can be a quarter or more too low.", "method": "Plane-wave PAW DFT in our DFT code. rev-vdW-DF2 made the structures and vibrations, from starts that learned potentials proposed, and r²SCAN+rVV10, optB88-vdW and RPBE are single points on those structures. optB88-vdW is close kin to rev-vdW-DF2, so their agreement shows little, and RPBE has no dispersion, so it binds large fragments too weakly. A star marks what is adsorbed. Each fragment is alone in its cell on a clean face, where a film that grows is crowded and rough. Energies are electronic, with no zero-point energy unless they say so. The slab is Hf60N60, with its lowest 60 atoms held, in a cell of 1.54 nm² by 27.5 Å, with a dipole correction. Its k-mesh is 2×2 shifted for structures and 3×3 shifted for energies, which are extrapolated from a Gaussian smearing of 0.2 eV. Each energy had a search for lower electronic states. rev-vdW-DF2's also tested for a magnet, and the other methods have spin only where it found one. Wavenumbers are with the slab held still, so by the reduced mass the stretch of a bond to one of its atoms is too low, by up to about half where that atom is much the lighter. Reactants and products are each at their lowest found, and apart, from runs that aren't among those timed here. Atoms count as bonded within 1.22 times the sum of their covalent radii plus 0.1 Å, and hollows of different stacking aren't told apart.", "search": "The learned potential PET-MAD began 18 scans and 40 guesses with the bonds half made, and refined the lowest, which it also tried at 24 other places. Another learned potential climbed from 32 copies of the lowest tops. DFT tried 1 of the lowest paths, and a lower one may exist. Moves between sites and conformers are taken to be faster than the step. One calculator jumped between all these structures, which is the likely cause of any warning on its trajectory's energy.", "known_errors": ["Against 15 barriers of small molecules on Ru, Rh, Ir and NiAl, derived from measurements (three are those of functionals that match molecular beams, one of them RPBE), the mean absolute error was 0.41 eV (46% of the mean size) in rev-vdW-DF2, 0.50 (55%) in r²SCAN+rVV10, 0.35 (39%) in optB88-vdW and 0.16 (18%) in RPBE. On average rev-vdW-DF2 put the 7 from the gas 0.56 eV (77%) too low, the 5 splittings on the surface 0.29 eV (31%) too low and the 3 recombinations 0.28 eV (22%) too high. In rev-vdW-DF2, 29 differences between them of over 0.2 eV (0.87 on average) were 58% off, and 86% had the right sign. So rev-vdW-DF2 missed our pass mark (0.2 eV and 25%, with differences under 50% off and 85% right in sign). RPBE met it. Trends between faces are barely tested. No measured case had a halogen, a precursor or a large ligand, or was on Mo or a silicide.", "In all 26 whole reactions that were checked against tabulated enthalpies (of metal halides, carbonyls and RuO₄), all four methods put the way from the gaseous precursor to the film too far uphill, by a mean 1.6 to 1.9 eV a molecule (47% to 57% of the mean size). Their spread doesn't show this error, and how it's shared among the steps is unknown.", "A random 162 steps were searched again on PET-MAD alone, about three times as hard and from another seed. In rev-vdW-DF2 its top was over 0.1 eV lower (about 14% of a typical barrier) in 24, and that much higher in 11. Only 10 of the lower ones were converged saddles that lead to the products, and those were at most 0.5 eV lower.", "As a test of the program alone, VASP made r²SCAN+rVV10 single points on the same structures for 1099 steps of smaller fragments without spin. Its barriers differed from our DFT code's by a mean 0.004 eV (0.6% of their mean size), and by at most 0.03."], "outcome": "The top is a saddle that was converged on DFT's forces, with a negative curvature along its mode. DFT relaxations from its two sides gave the structures before and after it. Those could stop at 0.05 eV/Å, so either may be a shelf and no true minimum.", "top_above_the_reactants_eV": {"rev-vdW-DF2": 0.31, "r²SCAN+rVV10": 0.22, "optB88-vdW": 0.28, "RPBE": 0.36, "range": "0.14 eV, 48% of their mean size (0.09 eV without RPBE)"}, "reaction_energy_eV": {"rev-vdW-DF2": -1.81, "r²SCAN+rVV10": -2.15, "optB88-vdW": -1.97, "RPBE": -2.11, "range": "0.34 eV, 17% of their mean size (0.34 eV without RPBE)", "signs": "agree"}, "rates": {"about": "By transition-state theory, at kT/h over the highest in free energy of the top and the two sides, with no tunnelling, diffusion or count of equivalent paths. Where two fragments meet, a constant is per site, and is to be multiplied by both coverages. The adsorbate's atoms vibrate harmonically on a rigid slab, with imaginary modes and those under 50 cm⁻¹ raised to that, which understates the entropy of what is loosely bound.", "°C": [200, 300, 400], "forward": {"rev-vdW-DF2_zero_point_change_to_the_top_eV": -0.08, "rev-vdW-DF2_prefactor_over_the_top_at_300_°C_per_s": "1.0e+12", "log10_rate_constant_per_s": {"rev-vdW-DF2": [9.6, 10.0, 10.3], "r²SCAN+rVV10": [10.6, 10.8, 11.0], "optB88-vdW": [9.9, 10.3, 10.5], "RPBE": [9.1, 9.6, 10.0], "range": [1.5, 1.2, 1.0], "range_without_RPBE": [1.0, 0.8, 0.7]}}, "backward": {"rev-vdW-DF2_zero_point_change_to_the_top_eV": 0.05, "rev-vdW-DF2_prefactor_over_the_top_at_300_°C_per_s": "2.5e+12", "log10_rate_constant_per_s": {"rev-vdW-DF2": [-10.7, -6.7, -3.9], "r²SCAN+rVV10": [-13.4, -8.9, -5.7], "optB88-vdW": [-12.1, -7.9, -4.9], "RPBE": [-14.4, -9.7, -6.4], "range": [3.7, 3.0, 2.5], "range_without_RPBE": [2.7, 2.2, 1.8]}}}, "in_rev-vdW-DF2": {"apart": {"Hf(N(CH3)2)3(NH3)*": "Hf to 4 Hf and 1 N; N to 1 Hf (×3)", "Hf(N(CH3)2)3(NH2)*": "Hf to 4 Hf and 1 N; N to 1 Hf (×3)", "H*": "H to 1 Hf"}, "along_the_path": {"before": {"eV_against_the_top_on_the_structures_mesh": -0.29, "parting_N29–H31_Å": 1.03, "bonded": "Hf to 4 Hf and 1 N; N to 1 Hf (×3)"}, "top": {"eV_against_the_top_on_the_structures_mesh": 0.0, "parting_N29–H31_Å": 1.28, "bonded": "Hf to 4 Hf and 1 N; N to 1 Hf (×3)"}, "after": {"eV_against_the_top_on_the_structures_mesh": -2.15, "parting_N29–H31_Å": 3.07, "bonded": "Hf to 4 Hf and 1 N; N to 1 Hf (×3); H to 1 Hf"}}, "at_the_top": {"bonds_to_the_slab_Å": {"Hf1–N(s)": [2.19], "Hf1–Hf(s)": [3.18, 3.18, 3.19, 3.21], "N6–Hf(s)": [2.27], "N15–Hf(s)": [2.33], "N24–Hf(s)": [2.33]}, "own_bonds_Å": {"Hf1–N6": 2.35, "C2–N6": 1.47, "N6–C7": 1.47, "Hf1–N15": 2.37, "C11–N15": 1.47, "N15–C16": 1.48, "Hf1–N24": 2.37, "C20–N24": 1.48, "N24–C25": 1.47, "Hf1–N29": 2.19, "Hf1–H31": 2.13, "N29–H31": 1.28}, "bader_charge_e": -0.79, "bader_charges_e": {"Hf1": 1.86, "C2": 0.3, "N6": -1.22, "C7": 0.3, "C11": 0.31, "N15": -1.2, "C16": 0.31, "C20": 0.31, "N24": -1.2, "C25": 0.31, "N29": -1.15}, "work_function_eV": {"clean": 2.87, "with_it": 2.5}, "d_band_centre_of_the_bonded_atoms_when_clean_eV": 1.44, "largest_move_of_a_slab_atom_Å": 0.17, "wavenumbers_cm-1": "1135i 66 70 72 80 112 123 125 139 144 152 171 178 190 203 207 210 225 236 248 254 259 294 337 355 377 392 400 425 431 470 475 509 535 563 563 746 886 889 907 1004 1005 1012 1056 1058 1070 1076 1078 1090 1108 1110 1119 1178 1179 1187 1238 1344 1359 1362 1365 1387 1391 1397 1408 1414 1418 1424 1425 1427 1437 1444 1449 1450 1469 1481 1530 2727 2729 2827 2828 2829 2837 2862 2865 2871 2874 2906 2908 2983 2987 2991 3006 3085 3106 3396 3484", "structure_Å": "Hf1 0.00 0.00 2.23; C2 0.56 3.21 2.87; H3 1.26 4.07 2.81; H4 -0.35 3.48 2.32; H5 0.31 3.07 3.94; N6 1.20 2.02 2.27; C7 2.53 1.97 2.89; H8 2.50 1.70 3.96; H9 3.17 1.25 2.36; H10 3.02 2.96 2.82; C11 -3.18 0.08 2.81; H12 -3.03 -0.94 2.44; H13 -3.24 0.07 3.93; H14 -4.20 0.42 2.48; N15 -2.14 1.00 2.34; C16 -2.50 2.29 2.96; H17 -2.25 2.33 4.04; H18 -2.01 3.14 2.47; H19 -3.59 2.46 2.87; C20 3.21 -1.16 2.96; H21 3.86 -2.05 2.87; H22 3.75 -0.34 2.45; H23 3.13 -0.90 4.03; N24 1.90 -1.42 2.34; C25 1.56 -2.77 2.81; H26 1.58 -2.83 3.92; H27 2.32 -3.52 2.48; H28 0.58 -3.10 2.44; N29 -0.75 -1.25 3.86; H30 -0.22 -1.97 4.35; H31 -1.07 -1.77 2.74; H32 -1.64 -1.11 4.34; Hf(s) -1.98 1.16 0.02; Hf(s) 1.19 1.98 0.00; Hf(s) -1.19 -1.97 0.02; Hf(s) 1.95 -1.20 0.02; N(s) 0.02 0.03 0.04"}}, "notes": ["Whatever has over nine atoms other than H is in a wider cell than the rest. Each energy is taken against its own cell's clean slab."], "run_times": ["a search for a fragment's poses with the learned potential PET-MAD (152 atoms): 2,439 s on 16 vCPUs (Intel Xeon).", "a search for a step's saddles with the learned potential PET-MAD (152 atoms): 2,942 s on 16 vCPUs (AMD EPYC).", "rev-vdW-DF2 search for a saddle and its ends in our DFT code, with the learned potential PET-MAD choosing the steps (152 atoms): 4,029 s on 16 vCPUs (Intel Xeon).", "rev-vdW-DF2 relaxation of a slab in our DFT code (120 atoms): 125 s on 16 vCPUs (AMD EPYC).", "a run of our DFT code that needed more memory, 2 runs (120 to 152 atoms): 339 to 345 s each on 16 vCPUs (AMD EPYC).", "rev-vdW-DF2 single point on a slab in our DFT code, with a search for lower electronic states, 2 runs (120 to 152 atoms): 573 to 1,102 s each on 32 vCPUs (AMD EPYC, Intel Xeon).", "r²SCAN+rVV10 single point on a slab in our DFT code, with a search for lower electronic states, 2 runs (120 to 152 atoms): 849 to 994 s each on 16 vCPUs (Intel Xeon).", "optB88-vdW single point on a slab in our DFT code, with a search for lower electronic states, 2 runs (120 to 152 atoms): 323 to 586 s each on 16 vCPUs (Intel Xeon).", "RPBE single point on a slab in our DFT code, with a search for lower electronic states, 2 runs (120 to 152 atoms): 226 to 310 s each on 16 vCPUs (Intel Xeon).", "rev-vdW-DF2 single point on a slab in our DFT code, with a search for lower electronic states (120 atoms): 122 s on 16 vCPUs (AMD EPYC).", "searches for saddles and their ends with a learned potential, and not DFT (152 atoms): 10 s on one shared H100.", "rev-vdW-DF2 force constants of an adsorbate by finite differences in our DFT code, 6 runs (152 atoms): 1,961 to 6,483 s each on 16 vCPUs (AMD EPYC, Intel Xeon)."]}